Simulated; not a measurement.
{"formula": "AlHCl4", "space_group": "C2/c", "property": "spin–orbit splittings at the band edges", "method": {"name": "r²SCAN with spin–orbit coupling", "program": "dft", "known_error": "In our tests on 11 semiconductors with no atom heavier than tellurium, r²SCAN's split-off energies were typically 5% under the measured ones (in Carrier and Wei, arXiv:cond-mat/0403409), while its gaps are usually too narrow, and its spin splittings have had only one test against measurement (Sakano et al., arXiv:1205.3005)."}, "notes": ["The bands, and so the gap, were made self-consistent with spin–orbit coupling, with no atom moved.", "The crystal has an inversion, which with time reversal keeps every level twofold, so no band's spins are split.", "Coordinates of k are in the reciprocal axes of the conventional cell.", "The remaining notes are on the crystal's structure and ground state.", "The gap of a halide in r²SCAN+rVV10 is typically 25 to 35% too narrow, by our tests."], "values": {"r²SCAN_gap_without_the_coupling_eV": 5.98, "r²SCAN_gap_with_the_coupling_eV": 5.98, "valence_top_at": "near k = (0, 0.5, 0)", "conduction_bottom_at": "Γ", "valence_spin_splitting_meV": 0, "valence_spin_splitting_coefficient_α_eV_Å": 0, "conduction_spin_splitting_meV": 0, "conduction_spin_splitting_coefficient_α_eV_Å": 0}, "structure": {"cell": {"a": 5.587, "b": 16.635, "c": 5.945, "beta": 94.29}, "sites": [["Al", "4e", 0, 0.0522, 0.25], ["H", "4e", 0, 0.6446, 0.25], ["Cl", "8f", 0.2291, 0.0484, 0.5875], ["Cl", "8f", 0.2481, 0.1515, 0.1196]], "relaxed_in": "r²SCAN+rVV10", "starting_structure": "a calculated one from the Alexandria database"}, "ground_state": {"method": "r²SCAN+rVV10", "program": "dft", "energy_above_hull_meV_per_atom": 61, "magnetic_order": "none"}, "notes_on_the_results": {"notes": ["Without the coupling, neither edge is a threefold level that lies clear of the other bands, so no split-off energy is given."]}, "run_times": {"this_property": ["r²SCAN single point (12 atoms, 36 k-points): 7 s on 4 vCPUs (Intel Xeon).", "r²SCAN single point (12 atoms, 192 k-points): 7 s on 16 vCPUs (Intel Xeon).", "r²SCAN single point with band energies (12 atoms, 36 k-points, bands at 103 k-points): 8 s on 16 vCPUs (Intel Xeon).", "r²SCAN single point with band energies, 3 runs (12 atoms, 36 k-points): from 8 s (bands at 8 k-points) to 12 s (bands at 23 k-points) on 4 vCPUs (Intel Xeon), summing to 29 s.", "r²SCAN+SOC single point with band energies (12 atoms, 36 k-points, with a search for the band edges over many further k-points): 13 s on 16 vCPUs (Intel Xeon).", "Together these used 9.9 vCPU-minutes."]}}